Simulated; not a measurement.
{"formula": "BaPd4F12", "space_group": "Im-3m", "property": "relaxed structure and formation energy", "method": {"name": "r²SCAN", "program": "dft", "known_error": "On oxides and halides in our tests, it missed measured formation enthalpies by 0.07 eV per atom and volumes by 1% on average. Its competing phases and elements may have used any of our builds. Put on one zero, their energies agreed within 0.13 meV per atom in nine of ten, but about one magnetic run in fifty ended in another state."}, "notes": ["A learned potential took the relaxation's first steps, and DFT finished it. No distortion of lower symmetry was looked for, except any that an order of spins or orbitals brings, so the crystal may be unstable against one.", "The hull is built from a list of measured and predicted phases of these elements, in the same method. Most of those were relaxed by a learned potential and then loosely by DFT, which in a few left the potential's cell as it was.", "In our tests the cohesive energies of 22 transition metals missed by 0.4 eV per atom on average, and a compound carries its elements' errors in proportion.", "The states at the Fermi level are averaged over about 0.1 eV.", "The formation energy is relative to bcc Ba, fcc Pd (ferromagnetic in r²SCAN, unlike the real metal; the moments lower that metal by about 10 meV per Pd atom) and F₂ molecules.", "Without a U, r²SCAN can turn an insulating oxide or halide with moments into a metal.", "r²SCAN can give a metal moments that are too large, or that the real one lacks, and can choose the wrong order."], "values": {"formation_energy_eV_per_atom": -1.903, "energy_above_hull_meV_per_atom": 75, "cohesive_energy_eV_per_atom": 3.61, "band_gap_eV": 0.0, "states_at_fermi_level_per_eV_per_atom": 0.14, "unenhanced_sommerfeld_coefficient_mJ_per_K2_per_mol_of_atoms": 0.33, "density_g_per_cm3": 4.63, "volume_Å3_per_atom": 16.7, "magnetic_order": "antiferromagnetic", "kind_of_order_is_decided_in_this_method": true, "net_moment_μB_per_formula_unit": 0.0, "dimensions_of_bonding": 3, "is_polar": false, "nearest_neighbours_Å": {"Pd–F": 2.08, "Ba–F": 2.78}, "neighbours": {"Ba": "12 F at 2.78 Å [BaF₁₂ cuboctahedron]", "Pd": "6 F at 2.08 Å [PdF₆ octahedron, angles 84 to 96°]", "F": "2 Pd at 2.08 Å (172° apart) and 1 Ba at 2.78 Å"}, "shortest_distances_of_other_pairs_Å": {"Ba–Pd": 3.59}, "lowest_mixture_of_other_formulas": [{"formula": "PdF2", "space_group": "Pa-3", "share_of_atoms": 0.529, "formation_energy_eV_per_atom": -1.412, "structure_is_from": "the Materials Project"}, {"formula": "BaPdF6", "space_group": "R-3m", "share_of_atoms": 0.471, "formation_energy_eV_per_atom": -2.614, "structure_is_by_analogy": true}], "energy_above_that_mixture_meV_per_atom": 75}, "structure": {"cell": {"a": 8.28}, "sites": [["Ba", "2a", 0, 0, 0], ["Pd", "8c", 0.25, 0.25, 0.25], ["F", "24h", 0, 0.2372, 0.2372]], "relaxed_in": "r²SCAN", "before_relaxation": {"source": "a calculated one from the Open Quantum Materials Database", "space_group": "Im-3m", "cell": {"a": 8.16}, "sites": [["Ba", "2a", 0, 0, 0], ["Pd", "8c", 0.25, 0.25, 0.25], ["F", "24h", 0, 0.2393, 0.2393]]}}, "notes_on_the_results": {"notes": ["Through its 12 F, Ba shares faces with 8 Pd. Through its 6 F, Pd shares faces with 2 Ba, and corners with 6 Pd (Pd–F–Pd 172°).", "The PdF₂ in the mixture lies 2 meV per atom below its usual form, which is in space group P4_2/mnm (COD 2310524).", "Another structure of this formula, one from OQMD in space group Im-3, lies 3 meV per atom below the crystal, which counts as a tie, and its volume is about 3% smaller.", "In its magnetic order, a distortion strains the crystal by up to 1.8% and shifts atoms by up to 0.02 Å, which is averaged out in the structure that is given. Before that averaging, Pd has 6 F (2 at 2.04 and 4 at 2.09 Å)."]}, "run_times": {"relaxation_and_ground_state": ["The learned potential PET-MAD, first guess at the structure, which DFT may not use (17 atoms): 11 s on 4 vCPUs (AMD EPYC).", "r²SCAN single point, 7 runs (17 atoms): from 10 s (5×5×5 k-mesh, light settings) to 27 s (5×5×5 k-mesh, spin-polarised, light settings) on 4 vCPUs (AMD EPYC), summing to 1.7 min.", "r²SCAN single point, 5 runs: from 8 s (17 atoms, 5×5×5 k-mesh, spin-polarised, light settings) to 44 s (17 atoms, 768 k-points, spin-polarised) on 16 vCPUs (AMD EPYC), summing to 98 s.", "r²SCAN relaxation, 5 runs (17 atoms, 6×6×6 k-mesh, spin-polarised): from 11 s (5 steps) to 26 s (6 steps) on 16 vCPUs (AMD EPYC), summing to 80 s.", "r²SCAN single point with band energies (17 atoms, 768 k-points, bands at 149 k-points, spin-polarised): 58 s on 16 vCPUs (AMD EPYC).", "Together these used 70 vCPU-minutes."]}}